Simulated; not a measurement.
{"formula": "TlFeSe2", "space_group": "C2/m", "property": "Bader charges", "method": {"name": "r²SCAN+rVV10, with Bader's analysis of the density", "program": "our DFT code", "known_error": "In our tests on over 100 crystals, our DFT code's and VASP's mean charges of an element differed by 0.01 e in the median, and by about 0.3 e at most, in perchlorates, where our DFT code's match a calculation with all the electrons."}, "notes": ["A Bader charge is not an oxidation state: in a salt it's usually smaller, and in an alloy it also counts how the atoms share the space.", "Our own script averages the atoms' charges, and gives any maximum of the density on a bond between two like atoms of a non-metal or metalloid to those atoms.", "The values leave out spin–orbit coupling.", "The remaining notes are on the crystal's structure and ground state.", "r²SCAN's large moments can open a gap in a chalcogenide or pnictide of Fe, Co or Ni that is really a metal, as FeSe is, though a real gap may also be over twice as wide.", "r²SCAN+rVV10 can choose the wrong magnetic order, or give one to a crystal that really has none."], "values": {"mean_charges_e": {"Tl": 0.6, "Fe": 0.91, "Se": -0.76}, "mean_basin_volumes_Å3": {"Tl": 30.0, "Fe": 12.3, "Se": 30.7}}, "structure": {"cell": {"a": 12.041, "b": 5.539, "c": 7.12, "beta": 119.16}, "sites": [["Tl", "4i", 0.1744, 0, 0.632], ["Fe", "4g", 0, 0.2486, 0], ["Se", "4i", 0.1771, 0, 0.0895], ["Se", "4i", 0.4592, 0, 0.7075]], "relaxed_in": "r²SCAN+rVV10", "starting_structure": "a measured one from the Crystallography Open Database"}, "ground_state": {"method": "r²SCAN+rVV10", "program": "our DFT code", "energy_above_hull_meV_per_atom": 0, "magnetic_order": "antiferromagnetic"}, "run_times": {"this_property": ["Our DFT code, r²SCAN+rVV10 single point with Bader charges (16 atoms, 98 k-points, spin-polarised): 49 s on 16 vCPUs (AMD EPYC)."]}}